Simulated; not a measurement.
{"formula": "CsRb2KAu4", "space_group": "R-3m", "property": "Mössbauer parameters", "of": {"nucleus": "197Au"}, "method": {"name": "r²SCAN", "program": "dft", "known_error": "Those of linear gold(I) were 11 to 38% too small, and those of square-planar gold(III) up to 1.9 mm/s off, most of all where the measured one is near zero."}, "notes": ["Spin–orbit coupling is left out, which can move the gradients at and beside Au. In our tests it moved some heavy elements' by next to nothing, and Bi's in Bi₂Se₃ by over half.", "The line was fitted to shifts from −1.47 to +2.45 mm/s, so one outside that range may be further off.", "The remaining notes are on the crystal's structure and ground state.", "In an intermetallic compound, boride, carbide or silicide of a transition metal, the gap in r²SCAN can be too wide as well as too narrow."], "structure": {"cell": {"a": 5.797, "c": 28.512}, "sites": [["Cs", "3a", 0, 0, 0], ["Rb", "6c", 0, 0, 0.2495], ["K", "3b", 0, 0, 0.5], ["Au", "6c", 0, 0, 0.1286], ["Au", "6c", 0, 0, 0.38]], "relaxed_in": "r²SCAN", "starting_structure": "a calculated one from the Alexandria database"}, "values": {"sites": {"Au1": {"isomer_shift_mm_per_s": null, "quadrupole_splitting_mm_per_s": 0.06, "Vzz_1e21_V_per_m2": 0.59, "asymmetry": 0, "Vzz_axis": "along c (along its bonds to Cs and Rb)"}, "Au2": {"isomer_shift_mm_per_s": null, "quadrupole_splitting_mm_per_s": -0.04, "Vzz_1e21_V_per_m2": -0.42, "asymmetry": 0, "Vzz_axis": "along c (along its bonds to K and Rb)"}}}, "ground_state": {"method": "r²SCAN", "program": "dft", "energy_above_hull_meV_per_atom": 30, "magnetic_order": "none"}, "notes_on_the_results": {"notes": ["The parameters are for atoms at rest. Velocities are for the γ ray of 77.3 keV. The splitting has the sign of eQVzz, for the ground level's tabulated quadrupole moment Q of +547 mb (Stone, IAEA, INDC(NDS)-0833, 2021). A site's number counts its element's sites in the structure's order.", "At Au1 the isomer shift comes out as +7.94 mm/s.", "At Au2 the isomer shift comes out as +8.47 mm/s.", "By Löwdin's projections in the DFT code, Au1's d orbitals hold 9.93 electrons, and dxy + dx²−y² − (dxz + dyz)/2 − dz² is +0.01, with z along the axis of Vzz; Au2's d orbitals hold 9.89 electrons, and dxy + dx²−y² − (dxz + dyz)/2 − dz² is −0.01, with z along the axis of Vzz. These counts move charge from anions to cations, so they compare only between sites with like neighbours, and to about 0.03 electron. A positive imbalance makes Vzz more positive, but uneven p orbitals, which aren't counted, often outweigh it.", "The isomer shift is against a source in Pt, from the density at the nucleus by a straight line that is fitted to the measured shifts of 12 sites. It misses those by nearly a fifth of their range, so the shift isn't given as a value."]}, "run_times": {"this_property": ["r²SCAN single point with electric field gradients (8 atoms, 196 k-points): 32 s on 4 vCPUs (Intel Xeon).", "r²SCAN single point (8 atoms, 196 k-points): 31 s on 4 vCPUs (Intel Xeon).", "Together these used 4.2 vCPU-minutes."]}}